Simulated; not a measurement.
{"material": "amorphous Si₀.₈Ta₀.₂O₂.₁ on GaN", "family": "amorphous insulators on GaN and silicon carbide", "design": {"channel": "GaN", "host": "Si", "guest": "Ta", "share": 0.2, "nitrogen": 0}, "what": "one periodic stack of amorphous Si₀.₈Ta₀.₂O₂.₁ and GaN(0001), with two interfaces", "formula": "Ga120Ta8H18N120O93Si32", "method": "Quenched from the melt with the learned potential PET-MAD, and partly relaxed in r²SCAN with the channel's inner planes held. The barriers use this stack's line-up, HSE06 edges for the channel, and dielectric-dependent PBE0 edges for the vibrating glass. The channel is two mirrored halves, whose backs are capped with hydrogen and face each other across a gap.", "check_against_measurements": {"summary": "Barriers for holes were compared with 18 photoemission values from three groups, mostly of simple oxides on GaN. A change of insulator within one group's values was 0.63 eV off, against 1.03 eV for predicting no change, but among the metal oxides alone it was hardly better than predicting no change. Barriers for electrons failed the same check (1.6 eV off, no better than no change), and oxynitrides, the interface's own dipole and the other properties are unchecked.", "properties": {"barrier for holes": {"bar": "missed, with an error in a change of 0.63 eV, where 0.5 was allowed and predicting no change gives 1.03", "least_change_taken_as_resolved": "0.65 eV"}}, "failed": {"barrier for electrons": "an error in a change of 1.63 eV, against a bar of 0.50 and 1.60 for predicting no change"}}, "known_limit": "Against 12 measured cases on GaN and SiC, ten of this method's conduction edges were within about 0.8 eV, as often high as low. MgO's was about 3 eV too low, and that of an oxide of Al and Ti 1.5 eV too high. So a change in the barrier for electrons between insulators was no better than predicting none.", "caveats": ["By our own rule, a cell is partly crystallised if its cations' strongest Bragg peak is over half a perfect crystal's. Glassy ones have 0.15 to 0.4 of it, and some lie between.", "The hybrid's gaps of these glasses can miss those of real films by about 2 eV either way. Silica's is 9.9 eV against a measured 8.9 (Afanas'ev and Stesmans, 2000), and MgO's barriers on GaN are 2.3 eV for holes and 0.1 for electrons, against a measured 1.2 and 2.8 (Supardan and colleagues, 2019)."], "against_photoemission": "This very pair wasn't compared. In the check's SiO₂ on GaN, the barrier for holes is within 0.1 eV of the median of 2 series of measurements (whose values span 1.2 eV). This design may miss by another amount.", "quench_ps": 13.8, "partly_crystallised": false, "strongest_bragg_peak_of_the_cations": 0.24, "barriers_ev": {"electrons": 2.832, "holes": 2.256}, "r2scan_gap_at_one_k_point_ev": 2.398, "largest_force_left_ev_angstrom": 0.07, "structure_from_learned_potential": {"lattice_angstrom": [[9.567, 5.524, 0.0], [-9.567, 5.524, 0.0], [0.0, 0.0, 48.243]], "sites_fractional": [["Ga", 0.9985, 0.4973, 0.5823], ["Ga", 0.1707, 0.8266, 0.584], ["Ga", 0.0025, 0.9978, 0.5747], ["Ga", 0.1711, 0.3371, 0.5802], ["Ga", 0.3355, 0.6673, 0.58], ["Ga", 0.3329, 0.1646, 0.5834], ["Ga", 0.5028, 0.5025, 0.5816], ["Ga", 0.6646, 0.8419, 0.5809], ["Ga", 0.52, 0.015, 0.5852], ["Ga", 0.6554, 0.3139, 0.5831], ["Ga", 0.8317, 0.6654, 0.5846], ["Ga", 0.8463, 0.1731, 0.5784], ["N", 0.1651, 0.6638, 0.568], ["N", 0.3371, 0.9973, 0.5714], ["N", 0.1691, 0.1654, 0.568], ["N", 0.3395, 0.5035, 0.5672], ["N", 0.4964, 0.8376, 0.5679], ["N", 0.4979, 0.3307, 0.5692], ["N", 0.672, 0.6751, 0.5694], ["N", 0.8383, 0.9995, 0.5665], ["N", 0.6783, 0.167, 0.5662], ["N", 0.8247, 0.4924, 0.5714], ["N", 0.0042, 0.8299, 0.5694], ["N", 0.0093, 0.3408, 0.5666], ["Ga", 0.1665, 0.6663, 0.5279], ["Ga", 0.3342, 0.9989, 0.5295], ["Ga", 0.1689, 0.168, 0.5271], ["Ga", 0.3348, 0.5011, 0.5273], ["Ga", 0.4992, 0.8347, 0.5279], ["Ga", 0.5, 0.3332, 0.5284], ["Ga", 0.6679, 0.6682, 0.5285], ["Ga", 0.8324, 0.9995, 0.5264], ["Ga", 0.6669, 0.1661, 0.527], ["Ga", 0.8315, 0.4982, 0.5293], ["Ga", 0.0006, 0.8306, 0.5278], ["Ga", 0.0016, 0.3352, 0.527], ["N", 0.0, 0.5, 0.5145], ["N", 0.1667, 0.8333, 0.5145], ["N", 0.0, 0.0, 0.5145], ["N", 0.1667, 0.3333, 0.5145], ["N", 0.3333, 0.6667, 0.5145], ["N", 0.3333, 0.1667, 0.5145], ["N", 0.5, 0.5, 0.5145], ["N", 0.6667, 0.8333, 0.5145], ["N", 0.5, 0.0, 0.5145], ["N", 0.6667, 0.3333, 0.5145], ["N", 0.8333, 0.6667, 0.5145], ["N", 0.8333, 0.1667, 0.5145], ["Ga", 0.0, 0.5, 0.4739], ["Ga", 0.1667, 0.8333, 0.4739], ["Ga", 0.0, 0.0, 0.4739], ["Ga", 0.1667, 0.3333, 0.4739], ["Ga", 0.3333, 0.6667, 0.4739], ["Ga", 0.3333, 0.1667, 0.4739], ["Ga", 0.5, 0.5, 0.4739], ["Ga", 0.6667, 0.8333, 0.4739], ["Ga", 0.5, 0.0, 0.4739], ["Ga", 0.6667, 0.3333, 0.4739], ["Ga", 0.8333, 0.6667, 0.4739], ["Ga", 0.8333, 0.1667, 0.4739], ["N", 0.1667, 0.6667, 0.4606], ["N", 0.3333, 1.0, 0.4606], ["N", 0.1667, 0.1667, 0.4606], ["N", 0.3333, 0.5, 0.4606], ["N", 0.5, 0.8333, 0.4606], ["N", 0.5, 0.3333, 0.4606], ["N", 0.6667, 0.6667, 0.4606], ["N", 0.8333, 1.0, 0.4606], ["N", 0.6667, 0.1667, 0.4606], ["N", 0.8333, 0.5, 0.4606], ["N", 0.0, 0.8333, 0.4606], ["N", 1.0, 0.3333, 0.4606], ["Ga", 0.1667, 0.6667, 0.4201], ["Ga", 0.3333, 1.0, 0.4201], ["Ga", 0.1667, 0.1667, 0.4201], ["Ga", 0.3333, 0.5, 0.4201], ["Ga", 0.5, 0.8333, 0.4201], ["Ga", 0.5, 0.3333, 0.4201], ["Ga", 0.6667, 0.6667, 0.4201], ["Ga", 0.8333, 1.0, 0.4201], ["Ga", 0.6667, 0.1667, 0.4201], ["Ga", 0.8333, 0.5, 0.4201], ["Ga", 0.0, 0.8333, 0.4201], ["Ga", 1.0, 0.3333, 0.4201], ["N", 0.0, 0.5, 0.4068], ["N", 0.1667, 0.8333, 0.4068], ["N", 0.0, 0.0, 0.4068], ["N", 0.1667, 0.3333, 0.4068], ["N", 0.3333, 0.6667, 0.4068], ["N", 0.3333, 0.1667, 0.4068], ["N", 0.5, 0.5, 0.4068], ["N", 0.6667, 0.8333, 0.4068], ["N", 0.5, 0.0, 0.4068], ["N", 0.6667, 0.3333, 0.4068], ["N", 0.8333, 0.6667, 0.4068], ["N", 0.8333, 0.1667, 0.4068], ["Ga", 0.0, 0.5, 0.3662], ["Ga", 0.1667, 0.8333, 0.3662], ["Ga", 0.0, 0.0, 0.3662], ["Ga", 0.1667, 0.3333, 0.3662], ["Ga", 0.3333, 0.6667, 0.3662], ["Ga", 0.3333, 0.1667, 0.3662], ["Ga", 0.5, 0.5, 0.3662], ["Ga", 0.6667, 0.8333, 0.3662], ["Ga", 0.5, 0.0, 0.3662], ["Ga", 0.6667, 0.3333, 0.3662], ["Ga", 0.8333, 0.6667, 0.3662], ["Ga", 0.8333, 0.1667, 0.3662], ["N", 0.1667, 0.6667, 0.353], ["N", 0.3333, 1.0, 0.353], ["N", 0.1667, 0.1667, 0.353], ["N", 0.3333, 0.5, 0.353], ["N", 0.5, 0.8333, 0.353], ["N", 0.5, 0.3333, 0.353], ["N", 0.6667, 0.6667, 0.353], ["N", 0.8333, 1.0, 0.353], ["N", 0.6667, 0.1667, 0.353], ["N", 0.8333, 0.5, 0.353], ["N", 0.0, 0.8333, 0.353], ["N", 1.0, 0.3333, 0.353], ["H", 0.3333, 1.0, 0.3318], ["H", 0.1667, 0.1667, 0.3318], ["H", 0.3333, 0.5, 0.3318], ["H", 0.5, 0.8333, 0.3318], ["H", 0.6667, 0.6667, 0.3318], ["H", 0.6667, 0.1667, 0.3318], ["H", 0.8333, 0.5, 0.3318], ["H", 0.0, 0.8333, 0.3318], ["H", 1.0, 0.3333, 0.3318], ["Ga", 0.9979, 0.5002, 0.0008], ["Ga", 0.1718, 0.8339, 0.0018], ["Ga", 0.0014, 0.9986, 0.0009], ["Ga", 0.1662, 0.3319, 0.0005], ["Ga", 0.3306, 0.6645, 0.0041], ["Ga", 0.3318, 0.1699, 0.9988], ["Ga", 0.5014, 0.505, 0.9996], ["Ga", 0.6699, 0.8328, 0.9979], ["Ga", 0.499, 0.001, 0.0046], ["Ga", 0.6656, 0.3311, 0.9983], ["Ga", 0.8291, 0.6625, 0.9993], ["Ga", 0.8263, 0.1609, 0.9988], ["N", 0.1649, 0.6648, 0.0157], ["N", 0.3347, 0.0053, 0.0138], ["N", 0.1669, 0.1675, 0.0141], ["N", 0.3334, 0.4989, 0.0147], ["N", 0.5013, 0.8341, 0.0124], ["N", 0.4999, 0.3358, 0.0115], ["N", 0.6656, 0.6676, 0.014], ["N", 0.8334, 0.9985, 0.0127], ["N", 0.6642, 0.1662, 0.0145], ["N", 0.8295, 0.4963, 0.013], ["N", 0.0002, 0.8282, 0.0128], ["N", 0.9957, 0.3297, 0.0119], ["Ga", 0.1658, 0.6661, 0.055], ["Ga", 0.3329, 0.0013, 0.0544], ["Ga", 0.1669, 0.1669, 0.0539], ["Ga", 0.3337, 0.4988, 0.0545], ["Ga", 0.5015, 0.8333, 0.0541], ["Ga", 0.5004, 0.334, 0.0527], ["Ga", 0.6664, 0.6666, 0.0537], ["Ga", 0.8331, 0.9998, 0.0532], ["Ga", 0.6677, 0.1681, 0.0544], ["Ga", 0.8324, 0.4996, 0.0534], ["Ga", 0.9993, 0.8319, 0.0535], ["Ga", 0.9995, 0.3327, 0.0531], ["N", 0.0, 0.5, 0.0671], ["N", 0.1667, 0.8333, 0.0671], ["N", 0.0, 0.0, 0.0671], ["N", 0.1667, 0.3333, 0.0671], ["N", 0.3333, 0.6667, 0.0671], ["N", 0.3333, 0.1667, 0.0671], ["N", 0.5, 0.5, 0.0671], ["N", 0.6667, 0.8333, 0.0671], ["N", 0.5, 0.0, 0.0671], ["N", 0.6667, 0.3333, 0.0671], ["N", 0.8333, 0.6667, 0.0671], ["N", 0.8333, 0.1667, 0.0671], ["Ga", 0.0, 0.5, 0.1077], ["Ga", 0.1667, 0.8333, 0.1077], ["Ga", 0.0, 0.0, 0.1077], ["Ga", 0.1667, 0.3333, 0.1077], ["Ga", 0.3333, 0.6667, 0.1077], ["Ga", 0.3333, 0.1667, 0.1077], ["Ga", 0.5, 0.5, 0.1077], ["Ga", 0.6667, 0.8333, 0.1077], ["Ga", 0.5, 0.0, 0.1077], ["Ga", 0.6667, 0.3333, 0.1077], ["Ga", 0.8333, 0.6667, 0.1077], ["Ga", 0.8333, 0.1667, 0.1077], ["N", 0.1667, 0.6667, 0.1209], ["N", 0.3333, 1.0, 0.1209], ["N", 0.1667, 0.1667, 0.1209], ["N", 0.3333, 0.5, 0.1209], ["N", 0.5, 0.8333, 0.1209], ["N", 0.5, 0.3333, 0.1209], ["N", 0.6667, 0.6667, 0.1209], ["N", 0.8333, 1.0, 0.1209], ["N", 0.6667, 0.1667, 0.1209], ["N", 0.8333, 0.5, 0.1209], ["N", 0.0, 0.8333, 0.1209], ["N", 1.0, 0.3333, 0.1209], ["Ga", 0.1667, 0.6667, 0.1615], ["Ga", 0.3333, 1.0, 0.1615], ["Ga", 0.1667, 0.1667, 0.1615], ["Ga", 0.3333, 0.5, 0.1615], ["Ga", 0.5, 0.8333, 0.1615], ["Ga", 0.5, 0.3333, 0.1615], ["Ga", 0.6667, 0.6667, 0.1615], ["Ga", 0.8333, 1.0, 0.1615], ["Ga", 0.6667, 0.1667, 0.1615], ["Ga", 0.8333, 0.5, 0.1615], ["Ga", 0.0, 0.8333, 0.1615], ["Ga", 1.0, 0.3333, 0.1615], ["N", 0.0, 0.5, 0.1748], ["N", 0.1667, 0.8333, 0.1748], ["N", 0.0, 0.0, 0.1748], ["N", 0.1667, 0.3333, 0.1748], ["N", 0.3333, 0.6667, 0.1748], ["N", 0.3333, 0.1667, 0.1748], ["N", 0.5, 0.5, 0.1748], ["N", 0.6667, 0.8333, 0.1748], ["N", 0.5, 0.0, 0.1748], ["N", 0.6667, 0.3333, 0.1748], ["N", 0.8333, 0.6667, 0.1748], ["N", 0.8333, 0.1667, 0.1748], ["Ga", 0.0, 0.5, 0.2153], ["Ga", 0.1667, 0.8333, 0.2153], ["Ga", 0.0, 0.0, 0.2153], ["Ga", 0.1667, 0.3333, 0.2153], ["Ga", 0.3333, 0.6667, 0.2153], ["Ga", 0.3333, 0.1667, 0.2153], ["Ga", 0.5, 0.5, 0.2153], ["Ga", 0.6667, 0.8333, 0.2153], ["Ga", 0.5, 0.0, 0.2153], ["Ga", 0.6667, 0.3333, 0.2153], ["Ga", 0.8333, 0.6667, 0.2153], ["Ga", 0.8333, 0.1667, 0.2153], ["N", 0.1667, 0.6667, 0.2286], ["N", 0.3333, 1.0, 0.2286], ["N", 0.1667, 0.1667, 0.2286], ["N", 0.3333, 0.5, 0.2286], ["N", 0.5, 0.8333, 0.2286], ["N", 0.5, 0.3333, 0.2286], ["N", 0.6667, 0.6667, 0.2286], ["N", 0.8333, 1.0, 0.2286], ["N", 0.6667, 0.1667, 0.2286], ["N", 0.8333, 0.5, 0.2286], ["N", 0.0, 0.8333, 0.2286], ["N", 1.0, 0.3333, 0.2286], ["H", 0.3333, 1.0, 0.2498], ["H", 0.1667, 0.1667, 0.2498], ["H", 0.3333, 0.5, 0.2498], ["H", 0.5, 0.8333, 0.2498], ["H", 0.6667, 0.6667, 0.2498], ["H", 0.6667, 0.1667, 0.2498], ["H", 0.8333, 0.5, 0.2498], ["H", 0.0, 0.8333, 0.2498], ["H", 1.0, 0.3333, 0.2498], ["Ta", 0.3445, 0.9165, 0.9213], ["O", 0.0725, 0.9365, 0.6424], ["O", 0.2375, 0.1191, 0.8569], ["O", 0.5727, 0.7089, 0.9068], ["Si", 0.5916, 0.7316, 0.6843], ["Si", 0.3227, 0.4988, 0.9513], ["Si", 0.6009, 0.8744, 0.8161], ["O", 0.2113, 0.6947, 0.6765], ["O", 0.1671, 0.4737, 0.8226], ["Si", 0.0115, 0.0198, 0.6594], ["O", 0.585, 0.0267, 0.7011], ["O", 0.3952, 0.2614, 0.773], ["O", 0.1433, 0.7714, 0.6227], ["O", 0.7301, 0.8509, 0.6994], ["O", 0.3165, 0.536, 0.9195], ["O", 0.1858, 0.8932, 0.7012], ["O", 0.1689, 0.4458, 0.6597], ["Si", 0.9047, 0.9545, 0.8146], ["Si", 0.7845, 0.0495, 0.6317], ["Si", 0.4182, 0.6729, 0.8997], ["O", 0.0304, 0.7977, 0.8726], ["O", 0.124, 0.2039, 0.768], ["O", 0.8818, 0.1925, 0.7755], ["O", 0.5981, 0.4918, 0.76], ["O", 0.56, 0.957, 0.8383], ["O", 0.6387, 0.7422, 0.7545], ["O", 0.857, 0.8196, 0.9169], ["O", 0.6637, 0.8084, 0.9608], ["O", 0.565, 0.1751, 0.6125], ["Si", 0.7252, 0.5591, 0.8265], ["O", 0.6436, 0.5224, 0.9135], ["O", 0.3689, 0.0399, 0.892], ["O", 0.8692, 0.6919, 0.6217], ["O", 0.126, 0.1125, 0.916], ["O", 0.4781, 0.5314, 0.9612], ["O", 0.1129, 0.1847, 0.6601], ["O", 0.3642, 0.1427, 0.6843], ["O", 0.9827, 0.8643, 0.818], ["O", 0.0242, 0.5487, 0.9639], ["O", 0.662, 0.558, 0.8571], ["Si", 0.8775, 0.9133, 0.715], ["O", 0.1047, 0.8049, 0.7709], ["O", 0.1611, 0.8036, 0.8242], ["O", 0.4793, 0.8499, 0.7415], ["O", 0.899, 0.9646, 0.7812], ["Si", 0.7148, 0.1238, 0.7806], ["O", 0.4497, 0.9972, 0.6538], ["O", 0.7629, 0.1222, 0.9634], ["O", 0.7785, 0.6383, 0.9631], ["O", 0.3102, 0.1478, 0.9611], ["Ta", 0.1781, 0.6005, 0.6414], ["O", 0.7326, 0.1933, 0.8612], ["O", 0.3725, 0.3947, 0.6602], ["O", 0.3611, 0.5895, 0.756], ["Si", 0.1049, 0.1477, 0.8543], ["O", 0.5049, 0.034, 0.9437], ["O", 0.1433, 0.5933, 0.7755], ["O", 0.6828, 0.1905, 0.8076], ["O", 0.7629, 0.4209, 0.8828], ["Si", 0.0371, 0.7043, 0.8467], ["O", 0.0185, 0.1122, 0.8252], ["O", 0.0177, 0.4974, 0.6201], ["O", 0.9802, 0.0233, 0.8727], ["O", 0.3183, 0.1532, 0.6221], ["Ta", 0.1479, 0.4726, 0.8613], ["Si", 0.1723, 0.6666, 0.9531], ["Si", 0.9565, 0.1091, 0.7634], ["Si", 0.4956, 0.4103, 0.7866], ["O", 0.2442, 0.8245, 0.9671], ["O", 0.2946, 0.6256, 0.9653], ["O", 0.1623, 0.9262, 0.9277], ["Si", 0.5326, 0.4808, 0.6491], ["O", 0.2199, 0.3435, 0.6154], ["O", 0.4294, 0.8271, 0.9034], ["Ta", 0.7608, 0.6661, 0.7629], ["O", 0.5824, 0.3631, 0.6527], ["O", 0.8918, 0.1852, 0.6148], ["O", 0.48, 0.6518, 0.7088], ["O", 0.48, 0.1406, 0.8432], ["O", 0.658, 0.2934, 0.9616], ["O", 0.7466, 0.8848, 0.8275], ["O", 0.217, 0.0992, 0.7338], ["O", 0.6446, 0.1288, 0.7519], ["Si", 0.8076, 0.3027, 0.8864], ["Si", 0.2366, 0.1486, 0.7659], ["O", 0.0292, 0.0008, 0.9643], ["O", 0.5355, 0.8165, 0.6659], ["Si", 0.6357, 0.4546, 0.884], ["Si", 0.1094, 0.7305, 0.6945], ["Si", 0.1649, 0.0649, 0.9449], ["O", 0.9062, 0.0515, 0.7325], ["O", 0.0958, 0.6119, 0.86], ["Si", 0.5292, 0.0081, 0.7321], ["O", 0.8803, 0.7935, 0.7339], ["O", 0.7176, 0.0898, 0.6571], ["Si", 0.0103, 0.7689, 0.6395], ["O", 0.6447, 0.9587, 0.7874], ["O", 0.8638, 0.9713, 0.6441], ["Ta", 0.4495, 0.1697, 0.6473], ["O", 0.1944, 0.7109, 0.9215], ["O", 0.6015, 0.416, 0.8114], ["O", 0.3927, 0.4656, 0.7984], ["O", 0.6548, 0.9399, 0.6119], ["Si", 0.4941, 0.7112, 0.7399], ["O", 0.618, 0.6201, 0.668], ["O", 0.3359, 0.6027, 0.8709], ["O", 0.4014, 0.0366, 0.7327], ["Si", 0.5674, 0.9759, 0.6694], ["Si", 0.6148, 0.1236, 0.8378], ["Ta", 0.6864, 0.687, 0.9361], ["O", 0.8855, 0.5943, 0.8323], ["Si", 0.0511, 0.6484, 0.7583], ["Si", 0.3918, 0.1569, 0.8681], ["O", 0.1599, 0.3041, 0.8637], ["Si", 0.2933, 0.0472, 0.7118], ["O", 0.547, 0.5284, 0.6177], ["O", 0.2009, 0.3536, 0.963], ["O", 0.4825, 0.3123, 0.8806], ["Ta", 0.0207, 0.9221, 0.8985], ["O", 0.9887, 0.6981, 0.6705], ["O", 0.7388, 0.2188, 0.9151], ["O", 0.9744, 0.3676, 0.8832], ["Si", 0.6716, 0.1723, 0.9457], ["O", 0.4523, 0.7295, 0.8099], ["O", 0.7421, 0.6722, 0.8021], ["O", 0.8818, 0.5826, 0.7637], ["O", 0.2074, 0.0405, 0.7914], ["Si", 0.118, 0.8793, 0.8003], ["O", 0.9925, 0.9675, 0.6909], ["O", 0.068, 0.6496, 0.7244], ["Si", 0.2165, 0.3382, 0.6482], ["O", 0.3299, 0.6657, 0.6185], ["Ta", 0.2995, 0.574, 0.7931]]}, "structure_after_r2scan": {"lattice_angstrom": [[9.567, 5.524, 0.0], [-9.567, 5.524, 0.0], [0.0, 0.0, 48.243]], "sites_fractional": [["Ga", 0.9979, 0.4978, 0.5823], ["Ga", 0.1695, 0.8275, 0.5838], ["Ga", 0.0023, 0.9983, 0.5754], ["Ga", 0.1707, 0.3366, 0.58], ["Ga", 0.3333, 0.6665, 0.5803], ["Ga", 0.3331, 0.1646, 0.5833], ["Ga", 0.502, 0.5031, 0.5817], ["Ga", 0.6628, 0.8434, 0.5811], ["Ga", 0.5205, 0.0146, 0.5857], ["Ga", 0.6549, 0.3149, 0.5832], ["Ga", 0.8312, 0.6658, 0.5841], ["Ga", 0.8451, 0.175, 0.5787], ["N", 0.1641, 0.6644, 0.5681], ["N", 0.3372, 0.9975, 0.5714], ["N", 0.1691, 0.1656, 0.5679], ["N", 0.3384, 0.5034, 0.5674], ["N", 0.4947, 0.8359, 0.5678], ["N", 0.4977, 0.3321, 0.5691], ["N", 0.671, 0.676, 0.5696], ["N", 0.8378, 0.0009, 0.5672], ["N", 0.6764, 0.1673, 0.5663], ["N", 0.8247, 0.4933, 0.571], ["N", 0.0037, 0.8307, 0.5692], ["N", 0.0088, 0.3411, 0.5667], ["Ga", 0.1663, 0.6663, 0.528], ["Ga", 0.3345, 0.999, 0.5296], ["Ga", 0.1688, 0.1679, 0.5272], ["Ga", 0.3347, 0.5013, 0.5276], ["Ga", 0.4987, 0.8343, 0.528], ["Ga", 0.4999, 0.3332, 0.5285], ["Ga", 0.6676, 0.6684, 0.5287], ["Ga", 0.8325, 0.9998, 0.5268], ["Ga", 0.6666, 0.1662, 0.5272], ["Ga", 0.8314, 0.498, 0.5293], ["Ga", 0.0008, 0.831, 0.5278], ["Ga", 0.0015, 0.3353, 0.5271], ["N", 0.0, 0.5, 0.5145], ["N", 0.1667, 0.8333, 0.5145], ["N", 0.0, 0.0, 0.5145], ["N", 0.1667, 0.3333, 0.5145], ["N", 0.3333, 0.6667, 0.5145], ["N", 0.3333, 0.1667, 0.5145], ["N", 0.5, 0.5, 0.5145], ["N", 0.6667, 0.8333, 0.5145], ["N", 0.5, 0.0, 0.5145], ["N", 0.6667, 0.3333, 0.5145], ["N", 0.8333, 0.6667, 0.5145], ["N", 0.8333, 0.1667, 0.5145], ["Ga", 0.0, 0.5, 0.4739], ["Ga", 0.1667, 0.8333, 0.4739], ["Ga", 0.0, 0.0, 0.4739], ["Ga", 0.1667, 0.3333, 0.4739], ["Ga", 0.3333, 0.6667, 0.4739], ["Ga", 0.3333, 0.1667, 0.4739], ["Ga", 0.5, 0.5, 0.4739], ["Ga", 0.6667, 0.8333, 0.4739], ["Ga", 0.5, 0.0, 0.4739], ["Ga", 0.6667, 0.3333, 0.4739], ["Ga", 0.8333, 0.6667, 0.4739], ["Ga", 0.8333, 0.1667, 0.4739], ["N", 0.1667, 0.6667, 0.4606], ["N", 0.3333, 1.0, 0.4606], ["N", 0.1667, 0.1667, 0.4606], ["N", 0.3333, 0.5, 0.4606], ["N", 0.5, 0.8333, 0.4606], ["N", 0.5, 0.3333, 0.4606], ["N", 0.6667, 0.6667, 0.4606], ["N", 0.8333, 1.0, 0.4606], ["N", 0.6667, 0.1667, 0.4606], ["N", 0.8333, 0.5, 0.4606], ["N", 0.0, 0.8333, 0.4606], ["N", 1.0, 0.3333, 0.4606], ["Ga", 0.1667, 0.6667, 0.4201], ["Ga", 0.3333, 1.0, 0.4201], ["Ga", 0.1667, 0.1667, 0.4201], ["Ga", 0.3333, 0.5, 0.4201], ["Ga", 0.5, 0.8333, 0.4201], ["Ga", 0.5, 0.3333, 0.4201], ["Ga", 0.6667, 0.6667, 0.4201], ["Ga", 0.8333, 1.0, 0.4201], ["Ga", 0.6667, 0.1667, 0.4201], ["Ga", 0.8333, 0.5, 0.4201], ["Ga", 0.0, 0.8333, 0.4201], ["Ga", 1.0, 0.3333, 0.4201], ["N", 0.0, 0.5, 0.4068], ["N", 0.1667, 0.8333, 0.4068], ["N", 0.0, 0.0, 0.4068], ["N", 0.1667, 0.3333, 0.4068], ["N", 0.3333, 0.6667, 0.4068], ["N", 0.3333, 0.1667, 0.4068], ["N", 0.5, 0.5, 0.4068], ["N", 0.6667, 0.8333, 0.4068], ["N", 0.5, 0.0, 0.4068], ["N", 0.6667, 0.3333, 0.4068], ["N", 0.8333, 0.6667, 0.4068], ["N", 0.8333, 0.1667, 0.4068], ["Ga", 0.0, 0.5, 0.3662], ["Ga", 0.1667, 0.8333, 0.3662], ["Ga", 0.0, 0.0, 0.3662], ["Ga", 0.1667, 0.3333, 0.3662], ["Ga", 0.3333, 0.6667, 0.3662], ["Ga", 0.3333, 0.1667, 0.3662], ["Ga", 0.5, 0.5, 0.3662], ["Ga", 0.6667, 0.8333, 0.3662], ["Ga", 0.5, 0.0, 0.3662], ["Ga", 0.6667, 0.3333, 0.3662], ["Ga", 0.8333, 0.6667, 0.3662], ["Ga", 0.8333, 0.1667, 0.3662], ["N", 0.1667, 0.6667, 0.353], ["N", 0.3333, 1.0, 0.353], ["N", 0.1667, 0.1667, 0.353], ["N", 0.3333, 0.5, 0.353], ["N", 0.5, 0.8333, 0.353], ["N", 0.5, 0.3333, 0.353], ["N", 0.6667, 0.6667, 0.353], ["N", 0.8333, 1.0, 0.353], ["N", 0.6667, 0.1667, 0.353], ["N", 0.8333, 0.5, 0.353], ["N", 0.0, 0.8333, 0.353], ["N", 1.0, 0.3333, 0.353], ["H", 0.3333, 1.0, 0.3318], ["H", 0.1667, 0.1667, 0.3318], ["H", 0.3333, 0.5, 0.3318], ["H", 0.5, 0.8333, 0.3318], ["H", 0.6667, 0.6667, 0.3318], ["H", 0.6667, 0.1667, 0.3318], ["H", 0.8333, 0.5, 0.3318], ["H", 0.0, 0.8333, 0.3318], ["H", 1.0, 0.3333, 0.3318], ["Ga", 0.9958, 0.4995, 0.0011], ["Ga", 0.1712, 0.8344, 0.0023], ["Ga", 0.9998, 0.9986, 0.0011], ["Ga", 0.1648, 0.3311, 0.0006], ["Ga", 0.3304, 0.665, 0.0041], ["Ga", 0.3298, 0.1676, 0.9986], ["Ga", 0.4999, 0.5046, 0.9996], ["Ga", 0.6671, 0.8325, 0.998], ["Ga", 0.4975, 0.0021, 0.9981], ["Ga", 0.6647, 0.3311, 0.9985], ["Ga", 0.8275, 0.6627, 0.9992], ["Ga", 0.8264, 0.1618, 0.9991], ["N", 0.1642, 0.665, 0.0155], ["N", 0.3357, 0.0047, 0.0131], ["N", 0.1664, 0.1671, 0.014], ["N", 0.3324, 0.499, 0.0146], ["N", 0.4994, 0.8365, 0.0115], ["N", 0.498, 0.335, 0.0112], ["N", 0.6639, 0.6673, 0.0138], ["N", 0.8318, 0.9981, 0.0127], ["N", 0.6609, 0.1635, 0.0135], ["N", 0.8284, 0.497, 0.0131], ["N", 0.9992, 0.8283, 0.0127], ["N", 0.9958, 0.3304, 0.0121], ["Ga", 0.1657, 0.6661, 0.0551], ["Ga", 0.335, 0.0017, 0.0537], ["Ga", 0.1672, 0.1669, 0.0539], ["Ga", 0.3336, 0.4991, 0.0544], ["Ga", 0.5015, 0.8354, 0.0533], ["Ga", 0.4999, 0.3337, 0.0527], ["Ga", 0.6662, 0.6669, 0.0537], ["Ga", 0.8328, 0.9997, 0.0533], ["Ga", 0.6657, 0.1663, 0.0535], ["Ga", 0.832, 0.4996, 0.0535], ["Ga", 0.9991, 0.832, 0.0536], ["Ga", 0.9992, 0.3325, 0.0533], ["N", 0.0, 0.5, 0.0671], ["N", 0.1667, 0.8333, 0.0671], ["N", 0.0, 0.0, 0.0671], ["N", 0.1667, 0.3333, 0.0671], ["N", 0.3333, 0.6667, 0.0671], ["N", 0.3333, 0.1667, 0.0671], ["N", 0.5, 0.5, 0.0671], ["N", 0.6667, 0.8333, 0.0671], ["N", 0.5, 0.0, 0.0671], ["N", 0.6667, 0.3333, 0.0671], ["N", 0.8333, 0.6667, 0.0671], ["N", 0.8333, 0.1667, 0.0671], ["Ga", 0.0, 0.5, 0.1077], ["Ga", 0.1667, 0.8333, 0.1077], ["Ga", 0.0, 0.0, 0.1077], ["Ga", 0.1667, 0.3333, 0.1077], ["Ga", 0.3333, 0.6667, 0.1077], ["Ga", 0.3333, 0.1667, 0.1077], ["Ga", 0.5, 0.5, 0.1077], ["Ga", 0.6667, 0.8333, 0.1077], ["Ga", 0.5, 0.0, 0.1077], ["Ga", 0.6667, 0.3333, 0.1077], ["Ga", 0.8333, 0.6667, 0.1077], ["Ga", 0.8333, 0.1667, 0.1077], ["N", 0.1667, 0.6667, 0.1209], ["N", 0.3333, 1.0, 0.1209], ["N", 0.1667, 0.1667, 0.1209], ["N", 0.3333, 0.5, 0.1209], ["N", 0.5, 0.8333, 0.1209], ["N", 0.5, 0.3333, 0.1209], ["N", 0.6667, 0.6667, 0.1209], ["N", 0.8333, 1.0, 0.1209], ["N", 0.6667, 0.1667, 0.1209], ["N", 0.8333, 0.5, 0.1209], ["N", 0.0, 0.8333, 0.1209], ["N", 1.0, 0.3333, 0.1209], ["Ga", 0.1667, 0.6667, 0.1615], ["Ga", 0.3333, 1.0, 0.1615], ["Ga", 0.1667, 0.1667, 0.1615], ["Ga", 0.3333, 0.5, 0.1615], ["Ga", 0.5, 0.8333, 0.1615], ["Ga", 0.5, 0.3333, 0.1615], ["Ga", 0.6667, 0.6667, 0.1615], ["Ga", 0.8333, 1.0, 0.1615], ["Ga", 0.6667, 0.1667, 0.1615], ["Ga", 0.8333, 0.5, 0.1615], ["Ga", 0.0, 0.8333, 0.1615], ["Ga", 1.0, 0.3333, 0.1615], ["N", 0.0, 0.5, 0.1748], ["N", 0.1667, 0.8333, 0.1748], ["N", 0.0, 0.0, 0.1748], ["N", 0.1667, 0.3333, 0.1748], ["N", 0.3333, 0.6667, 0.1748], ["N", 0.3333, 0.1667, 0.1748], ["N", 0.5, 0.5, 0.1748], ["N", 0.6667, 0.8333, 0.1748], ["N", 0.5, 0.0, 0.1748], ["N", 0.6667, 0.3333, 0.1748], ["N", 0.8333, 0.6667, 0.1748], ["N", 0.8333, 0.1667, 0.1748], ["Ga", 0.0, 0.5, 0.2153], ["Ga", 0.1667, 0.8333, 0.2153], ["Ga", 0.0, 0.0, 0.2153], ["Ga", 0.1667, 0.3333, 0.2153], ["Ga", 0.3333, 0.6667, 0.2153], ["Ga", 0.3333, 0.1667, 0.2153], ["Ga", 0.5, 0.5, 0.2153], ["Ga", 0.6667, 0.8333, 0.2153], ["Ga", 0.5, 0.0, 0.2153], ["Ga", 0.6667, 0.3333, 0.2153], ["Ga", 0.8333, 0.6667, 0.2153], ["Ga", 0.8333, 0.1667, 0.2153], ["N", 0.1667, 0.6667, 0.2286], ["N", 0.3333, 1.0, 0.2286], ["N", 0.1667, 0.1667, 0.2286], ["N", 0.3333, 0.5, 0.2286], ["N", 0.5, 0.8333, 0.2286], ["N", 0.5, 0.3333, 0.2286], ["N", 0.6667, 0.6667, 0.2286], ["N", 0.8333, 1.0, 0.2286], ["N", 0.6667, 0.1667, 0.2286], ["N", 0.8333, 0.5, 0.2286], ["N", 0.0, 0.8333, 0.2286], ["N", 1.0, 0.3333, 0.2286], ["H", 0.3333, 1.0, 0.2498], ["H", 0.1667, 0.1667, 0.2498], ["H", 0.3333, 0.5, 0.2498], ["H", 0.5, 0.8333, 0.2498], ["H", 0.6667, 0.6667, 0.2498], ["H", 0.6667, 0.1667, 0.2498], ["H", 0.8333, 0.5, 0.2498], ["H", 0.0, 0.8333, 0.2498], ["H", 1.0, 0.3333, 0.2498], ["Ta", 0.3383, 0.9166, 0.9259], ["O", 0.0601, 0.9366, 0.6424], ["O", 0.2227, 0.1095, 0.8608], ["O", 0.565, 0.707, 0.9066], ["Si", 0.5767, 0.7315, 0.6849], ["Si", 0.3188, 0.4955, 0.9514], ["Si", 0.5881, 0.8736, 0.816], ["O", 0.2079, 0.6997, 0.6771], ["O", 0.1591, 0.4764, 0.8243], ["Si", 0.998, 0.019, 0.6595], ["O", 0.568, 0.024, 0.7014], ["O", 0.3807, 0.2588, 0.7725], ["O", 0.139, 0.7764, 0.6226], ["O", 0.7144, 0.8526, 0.6997], ["O", 0.3097, 0.5319, 0.9196], ["O", 0.1717, 0.8942, 0.701], ["O", 0.1597, 0.448, 0.66], ["Si", 0.8929, 0.9553, 0.815], ["Si", 0.7744, 0.0554, 0.632], ["Si", 0.4105, 0.6751, 0.9011], ["O", 0.0157, 0.7954, 0.8715], ["O", 0.1103, 0.2051, 0.768], ["O", 0.8674, 0.1962, 0.7755], ["O", 0.583, 0.49, 0.7598], ["O", 0.5425, 0.9531, 0.8379], ["O", 0.623, 0.7406, 0.7547], ["O", 0.8502, 0.8185, 0.9168], ["O", 0.6581, 0.8089, 0.9607], ["O", 0.5615, 0.1796, 0.6127], ["Si", 0.708, 0.5542, 0.8265], ["O", 0.6396, 0.523, 0.9138], ["O", 0.3709, 0.045, 0.8966], ["O", 0.8636, 0.6917, 0.6213], ["O", 0.1238, 0.1116, 0.916], ["O", 0.4753, 0.5308, 0.9609], ["O", 0.0999, 0.184, 0.6606], ["O", 0.3532, 0.1421, 0.684], ["O", 0.9658, 0.8598, 0.8168], ["O", 0.0185, 0.5455, 0.964], ["O", 0.6468, 0.5511, 0.8574], ["Si", 0.862, 0.9142, 0.7154], ["O", 0.0917, 0.8029, 0.7703], ["O", 0.1439, 0.7984, 0.8236], ["O", 0.4638, 0.8503, 0.7422], ["O", 0.8849, 0.9696, 0.7818], ["Si", 0.6999, 0.1249, 0.7809], ["O", 0.4415, 0.9981, 0.6531], ["O", 0.7782, 0.1364, 0.9627], ["O", 0.7777, 0.6416, 0.9629], ["O", 0.3058, 0.1372, 0.9607], ["Ta", 0.1716, 0.6045, 0.6419], ["O", 0.7233, 0.187, 0.8607], ["O", 0.3602, 0.3916, 0.6603], ["O", 0.3443, 0.5895, 0.7562], ["Si", 0.0945, 0.1462, 0.8562], ["O", 0.5038, 0.0283, 0.9524], ["O", 0.1251, 0.5881, 0.7758], ["O", 0.6628, 0.1881, 0.8079], ["O", 0.7466, 0.4103, 0.8824], ["Si", 0.0203, 0.6987, 0.8461], ["O", 0.0111, 0.1089, 0.8266], ["O", 0.0134, 0.5025, 0.6201], ["O", 0.9661, 0.0246, 0.8744], ["O", 0.3119, 0.1533, 0.6219], ["Ta", 0.1367, 0.4727, 0.8629], ["Si", 0.166, 0.6612, 0.953], ["Si", 0.9422, 0.1123, 0.7636], ["Si", 0.4805, 0.4071, 0.7863], ["O", 0.2411, 0.822, 0.9666], ["O", 0.2884, 0.6212, 0.9651], ["O", 0.1509, 0.919, 0.9279], ["Si", 0.5206, 0.4807, 0.6495], ["O", 0.2053, 0.3401, 0.6158], ["O", 0.4278, 0.8311, 0.9085], ["Ta", 0.745, 0.6641, 0.7632], ["O", 0.5739, 0.3659, 0.6528], ["O", 0.8787, 0.1938, 0.6156], ["O", 0.464, 0.6534, 0.7092], ["O", 0.4662, 0.1369, 0.846], ["O", 0.6616, 0.2994, 0.9614], ["O", 0.7341, 0.885, 0.8276], ["O", 0.2024, 0.1012, 0.7332], ["O", 0.6295, 0.1292, 0.7522], ["Si", 0.7929, 0.2936, 0.8866], ["Si", 0.2212, 0.1476, 0.7656], ["O", 0.0241, 0.0015, 0.9643], ["O", 0.5227, 0.8159, 0.6656], ["Si", 0.6243, 0.4505, 0.8845], ["Si", 0.1014, 0.7315, 0.6947], ["Si", 0.1582, 0.0611, 0.9448], ["O", 0.8927, 0.0536, 0.7327], ["O", 0.0748, 0.6036, 0.86], ["Si", 0.5135, 0.0078, 0.7326], ["O", 0.8647, 0.7946, 0.7343], ["O", 0.7074, 0.0892, 0.6582], ["Si", 0.0039, 0.7703, 0.6392], ["O", 0.6334, 0.9601, 0.7875], ["O", 0.8543, 0.9751, 0.6428], ["Ta", 0.4428, 0.1718, 0.6473], ["O", 0.1875, 0.7098, 0.9216], ["O", 0.5849, 0.4114, 0.8112], ["O", 0.3768, 0.4617, 0.798], ["O", 0.6471, 0.9479, 0.6112], ["Si", 0.4783, 0.7114, 0.7404], ["O", 0.6037, 0.6198, 0.6686], ["O", 0.3237, 0.614, 0.8724], ["O", 0.3861, 0.0368, 0.7328], ["Si", 0.5553, 0.9752, 0.6699], ["Si", 0.5994, 0.1199, 0.8384], ["Ta", 0.6812, 0.6866, 0.9363], ["O", 0.869, 0.5906, 0.8316], ["Si", 0.0362, 0.6453, 0.7582], ["Si", 0.3808, 0.1534, 0.8715], ["O", 0.1542, 0.3059, 0.864], ["Si", 0.2799, 0.0484, 0.7116], ["O", 0.5342, 0.5293, 0.6182], ["O", 0.1991, 0.3493, 0.963], ["O", 0.468, 0.3116, 0.8826], ["Ta", 0.0132, 0.9206, 0.8982], ["O", 0.9831, 0.6961, 0.6698], ["O", 0.7154, 0.204, 0.9146], ["O", 0.9609, 0.3608, 0.8844], ["Si", 0.6729, 0.174, 0.947], ["O", 0.441, 0.7276, 0.8091], ["O", 0.7223, 0.6675, 0.8024], ["O", 0.8668, 0.5812, 0.7633], ["O", 0.1916, 0.0375, 0.7908], ["Si", 0.1027, 0.8761, 0.7997], ["O", 0.9744, 0.964, 0.6908], ["O", 0.0564, 0.6485, 0.7242], ["Si", 0.204, 0.3375, 0.6486], ["O", 0.3221, 0.6653, 0.6187], ["Ta", 0.2849, 0.5709, 0.7934]]}, "definitions": "The barrier for holes is the channel's valence edge less the insulator's, and that for electrons is the insulator's conduction edge less the channel's. By our own rule, the glass's valence edge passes over one filled level for every 20 anions, which in oxides usually puts it 0.2 to 0.7 eV under the highest, and with nitrogen can put it further. Its conduction edge passes over up to as many empty levels that are spread over fewer than ten atoms.", "run_times": ["r²SCAN and HSE06 on the channel's crystal (4 atoms): 11 s on 16 vCPUs (Intel Xeon).", "melt, quench and vibrations of the glass with PET-MAD, 6 runs (124 atoms): 1,035 to 2,204 s each on 4 vCPUs (AMD EPYC, Intel Xeon).", "r²SCAN relaxation of the glass in the DFT code, 6 runs (124 atoms): 179 to 843 s each on 16 vCPUs (AMD EPYC).", "levels of the glass in the DFT code, once with HSE06 and twice with dielectric-dependent PBE0, 6 runs (124 atoms): 319 to 1,192 s each on 16 vCPUs (AMD EPYC, Intel Xeon).", "melt and quench of the insulator on the channel with PET-MAD, 10 runs (301 atoms): 680 to 3,142 s each on 16 vCPUs (AMD EPYC, Intel Xeon).", "r²SCAN relaxation of the stack in the DFT code, 10 runs (391 atoms): 357 to 990 s each on 16 vCPUs (AMD EPYC, Intel Xeon)."]}